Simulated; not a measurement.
{"formula": "Ti4TaZn3", "space_group": "P4/mmm", "property": "relaxed structure and formation energy", "method": {"name": "r²SCAN", "program": "dft", "known_error": "On alloys and other crystals with few anions or none in our tests, it missed measured formation enthalpies by 0.05 eV per atom and volumes by 1.5% on average. Its competing phases and elements may have used any of our builds. Put on one zero, their energies agreed within 0.13 meV per atom in nine of ten, but about one magnetic run in fifty ended in another state."}, "notes": ["A learned potential took the relaxation's first steps, and DFT finished it. No distortion of lower symmetry was looked for, except any that an order of spins or orbitals brings, so the crystal may be unstable against one.", "The values with spin–orbit coupling rest on a further run, with no atom moved and the spins started along c. All the others leave it out.", "The hull is built from a list of measured and predicted phases of these elements, in the same method. Most of those were relaxed by a learned potential and then loosely by DFT, which in a few left the potential's cell as it was.", "In our tests the cohesive energies of 22 transition metals missed by 0.4 eV per atom on average, and a compound carries its elements' errors in proportion.", "The states at the Fermi level are averaged over about 0.1 eV.", "A label such as Ti1 counts that element's sites, in the structure's order.", "The formation energy is relative to ω-Ti (lower in r²SCAN than its usual form), bcc Ta and hcp Zn.", "Our list of phases has no other structure of this formula, so none was compared.", "r²SCAN can give a metal moments that are too large, or that the real one lacks, and can choose the wrong order."], "values": {"formation_energy_eV_per_atom": -0.16, "energy_above_hull_meV_per_atom": 41, "cohesive_energy_eV_per_atom": 4.05, "band_gap_eV": 0.0, "states_at_fermi_level_per_eV_per_atom": 0.6, "unenhanced_sommerfeld_coefficient_mJ_per_K2_per_mol_of_atoms": 1.42, "density_g_per_cm3": 7.35, "volume_Å3_per_atom": 16.06, "magnetic_order": "antiferromagnetic", "kind_of_order_is_decided_in_this_method": true, "net_moment_μB_per_formula_unit": 0.0, "formation_energy_with_spin_orbit_eV_per_atom": -0.162, "band_gap_with_spin_orbit_eV": 0.0, "states_at_fermi_level_with_spin_orbit_per_eV_per_atom": 0.59, "dimensions_of_bonding": 3, "is_polar": false, "nearest_neighbours_Å": {"Ti–Zn": 2.73, "Ti–Ta": 2.8}, "neighbours": {"Ti1": "4 Zn at 2.74 Å, 4 Ta at 2.80 Å and 6 Ti (1 at 3.04, 4 at 3.23 and 1 at 3.26 Å)", "Ti2": "8 Zn (4 at 2.73 and 4 at 2.75 Å) and 6 Ti (1 at 2.99, 1 at 3.04 and 4 at 3.23 Å)", "Ta": "8 Ti at 2.80 Å, 2 Zn at 3.14 Å and 4 Ta at 3.23 Å", "Zn1": "8 Ti at 2.73 Å and 2 Zn at 3.02 Å", "Zn2": "8 Ti (4 at 2.74 and 4 at 2.75 Å), 5 Zn (1 at 3.02 and 4 at 3.23 Å) and 1 Ta at 3.14 Å"}, "lowest_mixture_of_other_formulas": [{"formula": "TiZn", "space_group": "P4/mmm", "share_of_atoms": 0.5, "formation_energy_eV_per_atom": -0.263, "structure_is_by_analogy": true}, {"formula": "Ti2Zn", "space_group": "I4/mmm", "share_of_atoms": 0.375, "formation_energy_eV_per_atom": -0.18, "structure_is_from": "the Materials Project"}, {"formula": "Ta", "space_group": "P-42_1m", "share_of_atoms": 0.125, "formation_energy_eV_per_atom": -0.01, "lies_below_the_elements_reference": true, "structure_is_from": "the Materials Project"}], "energy_above_that_mixture_meV_per_atom": 41}, "structure": {"cell": {"a": 3.227, "c": 12.332}, "sites": [["Ti", "2g", 0, 0, 0.1322], ["Ti", "2g", 0, 0, 0.3788], ["Ta", "1c", 0.5, 0.5, 0], ["Zn", "1d", 0.5, 0.5, 0.5], ["Zn", "2h", 0.5, 0.5, 0.2548]], "relaxed_in": "r²SCAN", "before_relaxation": {"source": "a calculated one from the Alexandria database", "space_group": "P4/mmm", "cell": {"a": 3.184, "c": 12.756}, "sites": [["Ti", "2g", 0, 0, 0.1309], ["Ti", "2g", 0, 0, 0.3783], ["Ta", "1c", 0.5, 0.5, 0], ["Zn", "1d", 0.5, 0.5, 0.5], ["Zn", "2h", 0.5, 0.5, 0.2557]]}}, "run_times": {"relaxation_and_ground_state": ["The learned potential PET-MAD, first guess at the structure, which DFT may not use (8 atoms): 11 s on 4 vCPUs (Intel Xeon).", "r²SCAN single point, 27 runs: from 6 s (8 atoms, 256 k-points, light settings) to 39 s (8 atoms, 784 k-points, spin-polarised) on 4 vCPUs (AMD EPYC), summing to 8.1 min.", "r²SCAN single point, 2 runs (16 atoms, spin-polarised): 11 s (128 k-points, light settings) and 23 s (392 k-points) on 16 vCPUs (AMD EPYC).", "r²SCAN relaxation, 11 runs (spin-polarised): from 9 s (8 atoms, 288 k-points, 2 steps) to 37 s (8 atoms, 288 k-points, 10 steps) on 16 vCPUs (AMD EPYC), summing to 3.9 min.", "r²SCAN single point with band energies (16 atoms, 392 k-points, bands at 87 k-points, spin-polarised): 36 s on 16 vCPUs (AMD EPYC).", "r²SCAN single point with density of states (16 atoms, 147 k-points, 1,176-point k-mesh for the density of states, spin-polarised): 31 s on 16 vCPUs (AMD EPYC).", "r²SCAN+SOC single point with density of states (16 atoms, 147 k-points, 1,176-point k-mesh for the density of states): 77 s on 16 vCPUs (AMD EPYC).", "Together these used 2.4 vCPU-hours."]}}